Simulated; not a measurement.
{"formula": "Rb3Al2Bi3", "space_group": "Cmcm", "property": "relaxed structure and formation energy", "method": {"name": "r²SCAN+rVV10", "program": "our DFT code"}, "notes": ["A learned potential took the relaxation's first steps, and DFT finished it. No distortion of lower symmetry was looked for, except any that an order of spins or orbitals brings, so the crystal may be unstable against one.", "The values with spin–orbit coupling rest on a further run, with no atom moved. All the others leave it out. In our tests on six compounds, our DFT code and VASP differed by 0.01 eV per atom on average in the coupling's effect on the formation energy.", "The hull is built from a list of measured and predicted phases of these elements, in the same method. Most of those were relaxed by a learned potential and then loosely by DFT, which in a few left the potential's cell as it was.", "Without spin–orbit coupling, which lowers free atoms of Tl, Pb, Bi and Po, the cohesive energy is too high.", "A label such as Rb1 counts that element's sites, in the structure's order.", "The formation energy is relative to bcc Rb, fcc Al and rhombohedral Bi.", "Our list of phases has no other structure of this formula, so none was compared.", "Its two gaps alone don't show whether spin–orbit coupling has inverted the bands.", "Without spin–orbit coupling, the gap in r²SCAN+rVV10 of a compound of Pb, Bi or Po can be far wider than the real one, as it is in PbTe and Bi₂Te₃.", "With spin–orbit coupling a gap in r²SCAN+rVV10 is usually too narrow, unless the bands are inverted, so it needn't be nearer the real one than the gap without."], "caution": "Some of these results are doubtful; see the notes after them.", "structure": {"cell": {"a": 21.834, "b": 8.144, "c": 6.974}, "sites": [["Rb", "4c", 0, 0.141, 0.25], ["Rb", "8g", 0.1777, 0.8221, 0.25], ["Al", "8e", 0.4197, 0, 0], ["Bi", "4c", 0, 0.6878, 0.25], ["Bi", "8g", 0.1505, 0.32, 0.25]], "relaxed_in": "r²SCAN+rVV10", "before_relaxation": {"source": "a guess, made by putting other elements into another crystal's structure, and relaxing or resizing it with learned potentials", "space_group": "Cmcm", "cell": {"a": 22.18, "b": 8.164, "c": 7.102}, "sites": [["Rb", "4c", 0, 0.143, 0.25], ["Rb", "8g", 0.1778, 0.8123, 0.25], ["Al", "8e", 0.4201, 0, 0], ["Bi", "4c", 0, 0.6844, 0.25], ["Bi", "8g", 0.1494, 0.3199, 0.25]]}}, "values": {"formation_energy_eV_per_atom": -0.394, "energy_above_hull_meV_per_atom": 0, "cohesive_energy_eV_per_atom": 2.6, "band_gap_eV": 0.63, "gap_is_direct": true, "least_direct_gap_eV": 0.63, "density_g_per_cm3": 5.02, "volume_Å3_per_atom": 38.76, "magnetic_order": "none", "formation_energy_with_spin_orbit_eV_per_atom": -0.376, "band_gap_with_spin_orbit_eV": 0.51, "least_direct_gap_with_spin_orbit_eV": 0.62, "dimensions_of_bonding": 3, "is_polar": false, "nearest_neighbours_Å": {"Al–Bi": 2.74, "Rb–Bi": 3.59}, "neighbours": {"Rb1": "5 Bi (2 at 3.59, 1 at 3.69 and 2 at 3.76 Å), 4 Al at 3.83 Å and 4 Rb (2 at 4.18 and 2 at 4.67 Å) [1 more Bi at 4.45 Å]", "Rb2": "6 Bi at 3.72 to 4.13 Å, 2 Al at 3.80 Å and 3 Rb (2 at 4.53 and 1 at 4.67 Å)", "Al": "4 Bi (2 at 2.74 and 2 at 2.91 Å), 3 Al (2 at 3.49 and 1 at 3.51 Å) and 4 Rb (2 at 3.80 and 2 at 3.83 Å)", "Bi1": "4 Al at 2.91 Å and 5 Rb (1 at 3.69, 2 at 3.76 and 2 at 4.03 Å) [1 more Rb at 4.45 Å]", "Bi2": "2 Al at 2.74 Å (79° apart) and 6 Rb at 3.59 to 4.13 Å"}, "lowest_mixture_of_other_formulas": [{"formula": "RbBi", "space_group": "P2_1/c", "share_of_atoms": 0.75, "formation_energy_eV_per_atom": -0.483, "structure_is_from": "the Materials Project"}, {"formula": "Al", "share_of_atoms": 0.25}], "energy_above_that_mixture_meV_per_atom": -31}, "notes_on_the_results": {"notes": ["With a gap as narrow as this crystal's, r²SCAN+rVV10 can put the wrong valley lowest, as it does in Ge.", "The relaxed crystal is itself among the listed phases, one built by analogy with a form of K₃Al₂As₃.", "No moments survive from a start with parallel spins.", "The band gap is direct, at the zone-boundary point k = (1, 0, 0). Here k is in the reciprocal axes of the conventional cell."], "on_the_method": {"known_error": "On compounds with a large volume per atom in our tests, it missed measured formation enthalpies by 0.06 eV per atom and volumes by 1.7% on average. Its competing phases and elements may have used any of our builds. Put on one zero, their energies agreed within 0.13 meV per atom in nine of ten, but about one magnetic run in fifty ended in another state."}}, "run_times": {"relaxation_and_ground_state": ["The learned potential PET-MAD, first guess at the structure, which DFT may not use (16 atoms): 10 s on 4 vCPUs (AMD EPYC).", "Our DFT code, r²SCAN+rVV10 single point, 2 runs (16 atoms): 7 s (24 k-points) and 13 s (18 k-points, spin-polarised) on 4 vCPUs (AMD EPYC).", "Our DFT code, r²SCAN+rVV10 relaxation, 2 runs (16 atoms): 8 s (80 k-points, 2 steps) and 14 s (36 k-points, 6 steps) on 16 vCPUs (AMD EPYC).", "Our DFT code, r²SCAN+rVV10 single point with band energies (16 atoms, 36 k-points, bands at 63 k-points): 10 s on 16 vCPUs (AMD EPYC).", "Our DFT code, r²SCAN+rVV10 single point with band energies (16 atoms, 36 k-points, bands at 4 k-points): 33 s on 4 vCPUs (Intel Xeon).", "Our DFT code, r²SCAN+rVV10+SOC single point with band energies, 2 runs (16 atoms, 24 k-points): 11 s (bands at 8 k-points) and 18 s (with a search for the band edges over many further k-points) on 16 vCPUs (AMD EPYC).", "Together these used 20 vCPU-minutes."]}}